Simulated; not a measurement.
{"formula": "Cs2CuNbS4", "space_group": "Fddd", "property": "orbital make-up of the electronic states", "method": {"name": "r²SCAN+rVV10, with Löwdin's projections of the states", "program": "our DFT code", "known_error": "In our tests on 61 crystals, our DFT code and VASP agreed within 0.05 eV on a centre and 1 point on a share nine times in ten, but another choice of orbitals often changes a share by 10 to 60% of itself, and typically moves a centre by 0.1 eV, or by 0.3 for an early metal's d and 0.7 for a metal's p."}, "notes": ["Our DFT code projects the states on free atoms' orbitals, made orthogonal by Löwdin's method, and our own script averages over energy, so counts and shares are approximate.", "A shell's centre is the mean energy of the middle 80% of its filled states, over all its element's atoms, and its marks are the means around their 10% and 90% points. Its count includes its share of the bonds, so a formally empty shell has one too.", "Energies are from the valence-band top, and states are counted down to −12 eV, or −17 for Cs 5p, Nb 4d and S 3p. A shell may have gaps between its marks, so its centre is a mean and needn't be a level. Weight in a distant band can pull a mark far out, and the centre too.", "The shares of the highest filled and the lowest empty state are means over any states that are degenerate with them. Those within 0.3 eV can differ, since a flatter band nearby can outweigh that state.", "The rest of the states lies in shells that aren't named, such as most elements' outer s, or in no orbital, as between the atoms. Most metals' empty p shells aren't projected on, so their neighbours' counts and shares take in part of that weight.", "The empty d shell of Cs isn't projected on, so the other atoms' shares take in part of that weight.", "These states are calculated without spin–orbit coupling, which would split Cs 5p.", "The remaining notes are on the crystal's structure and ground state.", "r²SCAN+rVV10 puts Cu's and Ag's filled d levels too high, so such a compound's gap is typically 0.6 to 1.1 eV too narrow, and can close."], "values": {"filled_shells": {"Cs 5p": {"electrons_per_atom": 6.0, "centre_eV": -7.98, "lower_mark_eV": -8.2, "upper_mark_eV": -7.8}, "Cu 3d": {"electrons_per_atom": 9.6, "centre_eV": -1.8, "lower_mark_eV": -3.3, "upper_mark_eV": -0.3}, "Nb 4d": {"electrons_per_atom": 4.0, "centre_eV": null, "lower_mark_eV": null, "upper_mark_eV": -1.2}, "S 3p": {"electrons_per_atom": 4.8, "centre_eV": -2.35, "lower_mark_eV": -3.7, "upper_mark_eV": -0.5}}, "shares_within_0.3_eV_of_the_valence_band_top_percent": {"S 3p": 61, "Cu 3d": 35, "Nb 4d": 1, "the rest": 3}, "shares_within_0.3_eV_of_the_conduction_band_bottom_percent": {"Nb 4d": 58, "S 3p": 27, "Cu 3d": 2, "the rest": 13}, "shares_of_the_highest_filled_state_percent": {"S 3p": 66, "Cu 3d": 32, "the rest": 2}, "shares_of_the_lowest_empty_state_percent": {"Nb 4d": 58, "S 3p": 21, "Cu 3d": 3, "the rest": 18}}, "structure": {"origin_choice": 2, "cell": {"a": 5.589, "b": 13.998, "c": 24.602}, "sites": [["Cs", "16g", 0.125, 0.125, 0.4475], ["Cu", "8a", 0.125, 0.125, 0.125], ["Nb", "8b", 0.125, 0.125, 0.625], ["S", "32h", 0.1205, 0.2819, 0.9274]], "relaxed_in": "r²SCAN+rVV10", "starting_structure": "a calculated one, made by putting other elements into a structure from the Materials Project or the Crystallography Open Database and relaxing it with the learned potential PET-OMat"}, "ground_state": {"method": "r²SCAN+rVV10", "program": "our DFT code", "energy_above_hull_meV_per_atom": 0, "magnetic_order": "none"}, "notes_on_the_results": {"notes": ["Part of Nb 4d lies far down, among the s bands, which pull its lower mark down to −8.8 eV, and can pull its centre too, which comes out at −3.08 eV, so neither is given as a value.", "The highest energy at which Cs 5p holds most of the states is −7.79 eV, and the next band begins 3.05 eV above that."]}, "run_times": {"this_property": ["Our DFT code, r²SCAN+rVV10 single point with density of states (16 atoms, 5×5×5 k-mesh, 11×11×11 k-mesh for the density of states): 2.1 min on 16 vCPUs (Intel Xeon)."]}}